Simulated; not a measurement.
{"formula": "Ca3Zr2O7", "space_group": "Cmcm", "property": "pair of antisites", "of": {"defect": "Ca and Zr on each other's sites", "charge": 0}, "method": {"name": "r²SCAN supercell, relaxed in a fixed cell", "program": "dft", "known_error": "It wasn't checked against measurement; in our tests larger cells changed it by up to 0.52 eV, and may change it by more where the two atoms aren't neighbours or leave their sites."}, "notes": ["Only the neutral defect was calculated, though in a crystal with a gap a charged one may cost less.", "An element's sites are numbered in the order in which the structure lists them.", "The remaining notes are on the crystal's structure and ground state.", "The gap in r²SCAN is typically 20 to 30% too narrow, by our tests."], "caution": "The crystal's structure or ground state is in some doubt; see the notes after the results.", "values": {"energy_to_exchange_two_nearby_atoms_eV": null}, "structure": {"cell": {"a": 19.847, "b": 5.753, "c": 5.738}, "sites": [["Ca", "4c", 0, 0.2217, 0.25], ["Ca", "8g", 0.1923, 0.2435, 0.25], ["Zr", "8g", 0.1014, 0.745, 0.25], ["O", "4c", 0, 0.6296, 0.25], ["O", "8e", 0.0763, 0, 0], ["O", "8e", 0.3726, 0, 0], ["O", "8g", 0.2008, 0.8529, 0.25]], "relaxed_in": "r²SCAN", "starting_structure": "a calculated one from the Materials Project"}, "ground_state": {"method": "r²SCAN", "program": "dft", "energy_above_hull_meV_per_atom": 61, "magnetic_order": "none"}, "notes_on_the_results": {"notes": ["Its energy isn't settled. The crystal itself has a lower form, into which the defect lets it relax. With both atoms back on their own sites, the supercell of 96 atoms relaxes to 34 meV per atom under the crystal, or 3.22 eV in all. There O has moved furthest, by 0.46 Å, and to within 0.1 Å the space group is Cmc2_1. In a supercell of 96 atoms that repeats every 11.5 Å, the calculation gave 1.26 eV for the exchange of Ca2–Zr (3.40 Å). The swap is set against the supercell relaxed without it, which lies 3.22 eV under the undistorted crystal. A lone swap's energy in this crystal may be very different, so nothing here counts as a value. A learned potential (PET-OMat) finds the crystal itself ready to distort, as DFT does, so DFT started from the undistorted crystal. Other minima weren't looked for, and one may be lower.", "The remaining notes are on the crystal's structure and ground state.", "Another structure of this formula, one built by analogy in space group Cmc2_1, lies 37 meV per atom below the crystal."]}, "run_times": {"this_property": ["The learned potential PET-OMat, relaxations of a supercell with an antisite pair (96 atoms, 5 defect positions): 50 s on 16 vCPUs (Intel Xeon).", "r²SCAN relaxation in a fixed cell, 6 runs (96 atoms, 4 k-points): from 34 s (10 steps) to 75 s (11 steps) on 16 vCPUs, summing to 5.3 min.", "r²SCAN single point, 12 runs (96 atoms): from 32 s (4 k-points, spin-polarised) to 82 s (16 k-points) on 16 vCPUs, summing to 10 min.", "r²SCAN single point, 2 runs (24 atoms): 14 s (16 k-points) and 41 s (64 k-points) on 4 vCPUs (Intel Xeon).", "Together these used 4.5 vCPU-hours.", "Its runs, timed or not, include those on the perfect crystal."]}}